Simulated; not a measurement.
{"material": "HfSi₂ on α-Ga₂O₃(0001)", "family": "contacts to zinc oxide and gallium oxide", "design": {"semiconductor": "alpha-Ga2O3", "face": "(0001)", "contact": "HfSi2"}, "name": "HfSi₂ on α-Ga₂O₃(0001)", "semiconductor": "alpha-Ga2O3", "semiconductor_face": "(0001)", "contact": "HfSi2", "contact_structure": "C49", "contact_space_group": "Cmcm", "spin": "none, so any magnetic order is left out", "terminating_element": null, "segregated_element": null, "method": "Periodic cells of alternating semiconductor and contact, each with two interfaces and its own orientation of the contact, which takes the strain. The learned potential PET-MAD chose each cell's endings and arrangement. Our DFT code then relaxed all but the semiconductor's middle in r²SCAN (PAW, 480 eV). A barrier joins r²SCAN's Fermi level to the bulk's HSE06 band edges through the electrostatic potential in that middle, with spin–orbit coupling in the valence edge. It and the interface energy are means of the cell's two interfaces. The interface energy is against the bulk semiconductor and the strained contact, whose strain energy is the learned potential's, at the chemical potentials given, which are in the middle of any range that is left free, and against the pure element for any added atoms. That with no reservoir has each cell at the potentials that favour it least, of those that the two crystals allow. A relaxation has settled once its forces are under 0.12 eV/Å and the next step promises under 0.03 eV, or once they are under 0.35 eV/Å and two steps have gained under 0.03 eV.", "check_against_measurements": {"summary": "This method failed its comparison with measurements on such contacts. Against published electron barriers of 28 contacts on ZnO and β-Ga₂O₃, it was 0.57 eV off (root mean square), and 0.28 eV too low on average. The difference between two contacts was 0.75 eV off, which is worse than the 0.25 eV of predicting none, as it makes barriers vary with the metal far more than measured ones do. Compounds and interface energies are unchecked. That comparison came before the search was made to favour stoichiometric faces, and a rerun of most of its cases was still worse than predicting none. The calculated gaps of ZnO and β-Ga₂O₃ are only 2.50 and 4.19 eV, against a measured 3.35 (as quoted in Allen's thesis, University of Canterbury, 2008) and 4.88 (as quoted by Mock et al., Physical Review B 96, 245205, 2017), so hole barriers are probably too low. So these values are this method's, and aren't known to be a real contact's.", "properties": {}}, "notes": ["every interface is clean and at 0 K; the search lets the outer 3 to 4 Å of each crystal mix, which for a reactive metal can take up most or all of the contact, as that may be only 11 Å thick", "the search is short and can miss the lowest arrangement, and the barriers have no image lowering or band bending", "the k-mesh is shifted to leave out the zone's centre, so states at a band's very edge aren't sampled; a negative barrier means that the Fermi level lies in the band, and its size is rough", "VASP supplied the band edges' small steps from the k-mesh to the true extrema, and the spin–orbit shift", "in choosing the cells, any more or less O than a stoichiometric face has was priced at whichever end of the semiconductor's range of chemical potentials favours it least"], "caution": "Some of these results are doubtful; see the notes after them.", "electron_barrier_eV": -0.1, "hole_barrier_eV": 4.72, "hse06_band_gap_eV": 4.62, "interface_energy_J_per_m2": -3.04, "interface_energy_with_no_reservoir_J_per_m2": 0.05, "values_are": "means over the cells", "cells_without_a_result": 0, "barrier_standard_error_eV": 0.27, "barrier_standard_error_is": "from the 0.27 eV by which such a contact's cells usually scatter", "chemical_potentials_against_the_elements_eV": {"Ga": -2.59, "O": -1.72, "Hf": -0.84, "Si": -0.42}, "cells": [{"contact_face": "(010)", "contact_strains_percent": [0.4, -3.4], "area_angstrom2": 64.5, "formula": "Ga60Hf20O102Si30", "electron_barrier_eV": -0.1, "hole_barrier_eV": 4.72, "interface_energy_J_per_m2": -3.04, "k_mesh": [6, 2, 1], "largest_force_eV_per_angstrom": 0.088, "relaxation_settled": true, "thickest_mixed_layer_angstrom": 0.8, "contact_atoms": 50, "contact_atoms_over_3.6_angstrom_from_the_semiconductors": 23, "structure_from_the_learned_potential": {"lattice_angstrom": [[4.984, 0.0, 0.0], [-2.492, 12.95, 0.0], [-1.176, 2.203, 37.344]], "species": ["Si", "Si", "Si", "Si", "Si", "Si", "Si", "Si", "Si", "Si", "O", "Hf", "Hf", "Hf", "Hf", "Hf", "O", "O", "O", "O", "O", "O", "O", "O", "O", "Ga", "Ga", "Ga", "Ga", "Ga", "Ga", "O", "O", "O", "O", "O", "O", "O", "O", "O", "Ga", "Ga", "Ga", "Ga", "Ga", "Ga", "O", "O", "O", "O", "O", "O", "O", "O", "O", "Ga", "Ga", "Ga", "Ga", "Ga", "Ga", "O", "O", "O", "O", "O", "O", "O", "O", "O", "Ga", "Ga", "Ga", "Ga", "Ga", "Ga", "O", "O", "O", "O", "O", "O", "O", "O", "O", "Ga", "Ga", "Ga", "Ga", "Ga", "Ga", "O", "O", "O", "O", "O", "O", "O", "O", "O", "Ga", "Ga", "Ga", "Ga", "Ga", "Ga", "O", "O", "O", "O", "O", "O", "O", "O", "O", "Ga", "Ga", "Ga", "Ga", "Ga", "Ga", "O", "O", "O", "O", "O", "O", "O", "O", "O", "Ga", "Ga", "Ga", "Ga", "Ga", "Ga", "O", "O", "O", "O", "O", "O", "O", "O", "O", "Ga", "Ga", "Ga", "Ga", "Ga", "Ga", "O", "O", "O", "O", "O", "O", "O", "O", "O", "Ga", "Ga", "Ga", "Ga", "Ga", "Ga", "O", "O", "O", "O", "O", "O", "O", "O", "O", "Hf", "O", "Hf", "Hf", "Hf", "Hf", "O", "Si", "Si", "Si", "Si", "Si", "Si", "Si", "Si", "Si", "Si", "Hf", "Hf", "Hf", "Hf", "Hf", "Si", "Si", "Si", "Si", "Si", "Si", "Si", "Si", "Si", "Si", "Hf", "Hf", "Hf", "Hf", "Hf"], "cartesian_positions_angstrom": [[0.853, 4.083, -15.016], [-1.701, 11.796, -15.004], [3.367, 4.028, -14.981], [0.815, 1.419, -14.972], [-1.648, 9.22, -14.988], [3.291, 6.733, -14.936], [0.792, 6.64, -14.934], [0.796, 11.774, -14.897], [0.818, 9.177, -14.886], [3.335, 1.404, -14.853], [3.324, 4.091, -13.244], [2.155, 10.472, -12.871], [-0.635, 12.926, -12.76], [1.976, 5.548, -12.758], [-0.076, 2.815, -12.706], [-0.474, 7.956, -12.719], [1.225, 1.612, -11.7], [0.734, 4.421, -11.612], [3.142, 8.916, -11.628], [-1.603, 11.536, -11.577], [1.001, 7.06, -11.502], [3.458, 6.276, -11.461], [0.893, 10.236, -11.309], [0.729, 12.882, -11.266], [3.795, 2.708, -11.019], [-0.014, 5.747, -10.392], [2.562, 1.475, -10.309], [2.536, 10.091, -10.212], [0.101, 11.535, -10.007], [2.482, 7.197, -9.974], [-0.086, 2.875, -9.514], [1.538, 5.754, -9.152], [-0.757, 7.131, -9.11], [1.706, 2.81, -9.102], [-0.889, 10.127, -9.101], [1.732, 0.122, -9.07], [1.769, 8.707, -9.083], [-0.792, 4.533, -9.022], [1.763, 11.376, -8.979], [4.0, 1.388, -8.843], [0.011, 8.656, -8.21], [2.436, 4.358, -8.152], [-2.421, 12.905, -8.126], [-0.048, 5.799, -7.548], [2.539, 1.389, -7.458], [2.489, 10.085, -7.463], [0.94, 4.326, -6.828], [0.759, 7.335, -6.818], [3.251, 3.034, -6.796], [-1.511, 8.626, -6.808], [3.204, 5.656, -6.796], [0.742, 9.932, -6.788], [0.783, 1.326, -6.767], [-1.697, 11.638, -6.756], [1.011, 12.901, -6.714], [2.475, 7.207, -5.904], [0.013, 11.494, -5.871], [0.006, 2.889, -5.891], [2.498, 4.325, -5.299], [-0.008, 8.623, -5.315], [4.983, 0.0, -5.272], [-0.747, 4.201, -4.536], [1.72, 5.886, -4.537], [-0.98, 7.182, -4.539], [1.737, 8.51, -4.54], [-0.765, 10.191, -4.531], [1.522, 11.494, -4.511], [-0.754, 12.826, -4.511], [4.221, 1.581, -4.527], [1.521, 2.88, -4.535], [0.0, 5.755, -3.657], [2.492, 10.072, -3.657], [2.492, 1.439, -3.657], [2.492, 7.194, -3.064], [0.0, 11.511, -3.064], [0.0, 2.878, -3.064], [3.249, 8.761, -2.24], [0.757, 7.066, -2.24], [3.471, 5.755, -2.24], [3.249, 0.128, -2.24], [-1.736, 11.382, -2.24], [0.979, 10.072, -2.24], [0.757, 4.445, -2.24], [3.249, 2.75, -2.24], [0.979, 1.439, -2.24], [0.0, 8.633, -1.417], [0.0, 0.0, -1.417], [2.492, 4.316, -1.417], [0.0, 5.755, -0.823], [2.492, 10.072, -0.823], [2.492, 1.439, -0.823], [1.736, 5.627, 0.0], [-0.757, 7.322, 0.0], [1.513, 8.633, 0.0], [-0.757, 9.944, 0.0], [1.736, 11.639, 0.0], [-0.979, 12.95, 0.0], [4.228, 1.311, 0.0], [1.736, 3.006, 0.0], [4.005, 4.316, 0.0], [2.492, 7.194, 0.823], [0.0, 11.511, 0.823], [0.0, 2.878, 0.823], [0.0, 8.633, 1.417], [2.492, 12.95, 1.417], [2.492, 4.316, 1.417], [0.757, 10.2, 2.24], [3.249, 8.505, 2.24], [0.979, 7.194, 2.24], [0.757, 1.567, 2.24], [0.757, 12.821, 2.24], [-1.513, 11.511, 2.24], [3.249, 5.884, 2.24], [0.757, 4.188, 2.24], [3.471, 2.878, 2.24], [2.492, 10.072, 3.064], [2.492, 1.439, 3.064], [0.0, 5.755, 3.064], [2.492, 7.194, 3.657], [0.0, 11.511, 3.657], [0.0, 2.878, 3.657], [-0.764, 7.065, 4.533], [1.74, 8.753, 4.516], [-0.977, 10.077, 4.517], [1.726, 11.383, 4.516], [1.748, 0.125, 4.516], [4.015, 1.442, 4.528], [1.73, 2.747, 4.528], [-0.764, 4.438, 4.532], [1.518, 5.768, 4.514], [0.002, 8.642, 5.306], [2.502, 12.937, 5.292], [2.478, 4.323, 5.306], [2.489, 10.055, 5.886], [2.504, 1.428, 5.876], [-0.006, 5.779, 5.89], [0.976, 4.372, 6.741], [0.772, 9.917, 6.76], [-1.75, 11.612, 6.755], [0.775, 1.285, 6.77], [-1.51, 8.634, 6.774], [0.755, 7.319, 6.79], [3.251, 2.986, 6.807], [0.965, 12.943, 6.798], [3.256, 5.63, 6.82], [0.03, 2.899, 7.448], [2.489, 7.219, 7.545], [-0.01, 11.449, 7.536], [2.471, 12.863, 8.126], [-0.004, 8.598, 8.173], [2.503, 4.422, 8.191], [1.462, 2.954, 8.835], [-0.754, 12.76, 8.952], [-0.74, 10.164, 9.003], [-0.968, 7.152, 9.043], [1.727, 8.541, 9.052], [4.28, 1.49, 9.077], [1.511, 11.483, 9.079], [1.642, 5.88, 9.135], [4.137, 4.129, 9.216], [2.473, 1.458, 9.335], [2.545, 10.059, 9.919], [-0.105, 5.715, 10.044], [2.481, 7.266, 10.319], [0.149, 2.771, 10.356], [-0.021, 11.503, 10.376], [1.615, 1.705, 10.943], [-1.694, 11.302, 11.194], [-1.678, 8.705, 11.275], [3.39, 5.975, 11.4], [0.527, 4.518, 11.489], [0.932, 10.091, 11.454], [0.922, 7.134, 11.542], [0.712, 12.662, 11.719], [4.292, 2.08, 11.927], [-0.109, 8.653, 12.446], [2.482, 3.642, 12.699], [2.464, 1.404, 12.711], [1.969, 5.647, 12.747], [2.033, 11.528, 12.713], [-0.514, 3.694, 13.099], [-1.534, 12.946, 13.31], [3.366, 7.514, 14.815], [0.885, 10.088, 14.855], [-1.607, 10.072, 14.845], [0.876, 7.481, 14.902], [-1.585, 12.782, 15.019], [0.887, 2.417, 15.155], [0.931, 12.756, 15.106], [0.823, 4.944, 15.147], [3.323, 5.013, 15.166], [3.364, 2.334, 15.221], [4.641, 1.057, 17.211], [-0.371, 11.396, 17.053], [-0.377, 6.294, 17.155], [2.117, 3.672, 17.262], [2.129, 8.829, 17.02], [2.134, 1.044, 17.958], [2.121, 11.399, 17.878], [2.127, 6.282, 17.956], [-0.368, 3.681, 17.991], [-0.364, 8.851, 17.899], [0.893, 12.694, 19.477], [-1.622, 10.132, 19.451], [3.384, 4.986, 19.532], [0.874, 2.347, 19.523], [0.873, 7.562, 19.49], [-1.6, 12.698, 20.257], [0.87, 10.129, 20.258], [0.905, 4.957, 20.311], [3.359, 2.363, 20.285], [3.364, 7.575, 20.293]]}, "structure_relaxed_in_r2scan": {"lattice_angstrom": [[4.984, 0.0, 0.0], [-2.492, 12.95, 0.0], [-1.158, 2.248, 37.311]], "species": ["Si", "Si", "Si", "Si", "Si", "Si", "Si", "Si", "Si", "Si", "O", "Hf", "Hf", "Hf", "Hf", "Hf", "O", "O", "O", "O", "O", "O", "O", "O", "O", "Ga", "Ga", "Ga", "Ga", "Ga", "Ga", "O", "O", "O", "O", "O", "O", "O", "O", "O", "Ga", "Ga", "Ga", "Ga", "Ga", "Ga", "O", "O", "O", "O", "O", "O", "O", "O", "O", "Ga", "Ga", "Ga", "Ga", "Ga", "Ga", "O", "O", "O", "O", "O", "O", "O", "O", "O", "Ga", "Ga", "Ga", "Ga", "Ga", "Ga", "O", "O", "O", "O", "O", "O", "O", "O", "O", "Ga", "Ga", "Ga", "Ga", "Ga", "Ga", "O", "O", "O", "O", "O", "O", "O", "O", "O", "Ga", "Ga", "Ga", "Ga", "Ga", "Ga", "O", "O", "O", "O", "O", "O", "O", "O", "O", "Ga", "Ga", "Ga", "Ga", "Ga", "Ga", "O", "O", "O", "O", "O", "O", "O", "O", "O", "Ga", "Ga", "Ga", "Ga", "Ga", "Ga", "O", "O", "O", "O", "O", "O", "O", "O", "O", "Ga", "Ga", "Ga", "Ga", "Ga", "Ga", "O", "O", "O", "O", "O", "O", "O", "O", "O", "Ga", "Ga", "Ga", "Ga", "Ga", "Ga", "O", "O", "O", "O", "O", "O", "O", "O", "O", "Hf", "O", "Hf", "Hf", "Hf", "Hf", "O", "Si", "Si", "Si", "Si", "Si", "Si", "Si", "Si", "Si", "Si", "Hf", "Hf", "Hf", "Hf", "Hf", "Si", "Si", "Si", "Si", "Si", "Si", "Si", "Si", "Si", "Si", "Hf", "Hf", "Hf", "Hf", "Hf"], "cartesian_positions_angstrom": [[0.847, 4.039, -14.972], [-1.714, 11.745, -14.983], [3.339, 3.99, -14.947], [0.829, 1.356, -14.937], [-1.661, 9.183, -14.955], [3.274, 6.688, -14.92], [0.767, 6.608, -14.917], [0.792, 11.738, -14.865], [0.803, 9.132, -14.876], [3.332, 1.36, -14.795], [3.342, 4.08, -13.236], [2.148, 10.422, -12.868], [-0.669, 12.905, -12.738], [1.948, 5.494, -12.743], [-0.096, 2.768, -12.708], [-0.521, 7.893, -12.72], [1.156, 1.558, -11.614], [0.746, 4.353, -11.533], [3.124, 8.795, -11.474], [-1.579, 11.468, -11.521], [0.989, 7.035, -11.464], [3.446, 6.208, -11.423], [0.917, 10.234, -11.218], [0.7, 12.894, -11.204], [3.752, 2.731, -11.003], [-0.014, 5.732, -10.393], [2.557, 1.481, -10.308], [2.555, 10.134, -10.208], [0.105, 11.525, -10.015], [2.478, 7.276, -10.065], [-0.058, 2.881, -9.586], [1.535, 5.798, -9.107], [-0.765, 7.132, -9.07], [1.709, 2.803, -9.035], [-0.903, 10.147, -9.022], [1.756, 0.14, -8.983], [1.786, 8.74, -9.001], [-0.77, 4.517, -8.981], [1.764, 11.396, -8.926], [4.026, 1.424, -8.812], [0.022, 8.658, -8.23], [2.446, 4.389, -8.178], [-2.425, 12.924, -8.129], [-0.028, 5.818, -7.584], [2.528, 1.402, -7.485], [2.496, 10.083, -7.492], [0.96, 4.351, -6.783], [0.756, 7.339, -6.766], [3.243, 3.037, -6.748], [-1.502, 8.643, -6.75], [3.229, 5.656, -6.764], [0.757, 9.937, -6.737], [0.789, 1.327, -6.703], [-1.716, 11.642, -6.705], [1.001, 12.931, -6.669], [2.484, 7.211, -5.917], [0.012, 11.499, -5.887], [0.005, 2.901, -5.904], [2.496, 4.328, -5.326], [-0.004, 8.63, -5.332], [4.986, 0.007, -5.286], [-0.754, 4.199, -4.501], [1.732, 5.887, -4.499], [-0.979, 7.192, -4.498], [1.735, 8.505, -4.499], [-0.755, 10.195, -4.487], [1.517, 11.506, -4.472], [-0.758, 12.822, -4.468], [4.227, 1.583, -4.482], [1.516, 2.892, -4.493], [0.0, 5.755, -3.657], [2.492, 10.072, -3.657], [2.492, 1.439, -3.657], [2.492, 7.194, -3.064], [0.0, 11.511, -3.064], [0.0, 2.878, -3.064], [3.249, 8.761, -2.24], [0.757, 7.066, -2.24], [3.471, 5.755, -2.24], [3.249, 0.128, -2.24], [-1.736, 11.382, -2.24], [0.979, 10.072, -2.24], [0.757, 4.445, -2.24], [3.249, 2.75, -2.24], [0.979, 1.439, -2.24], [0.0, 8.633, -1.417], [0.0, 0.0, -1.417], [2.492, 4.316, -1.417], [0.0, 5.755, -0.823], [2.492, 10.072, -0.823], [2.492, 1.439, -0.823], [1.736, 5.627, 0.0], [-0.757, 7.322, 0.0], [1.513, 8.633, 0.0], [-0.757, 9.944, 0.0], [1.736, 11.639, 0.0], [-0.979, 12.95, 0.0], [4.228, 1.311, 0.0], [1.736, 3.006, 0.0], [4.005, 4.316, 0.0], [2.492, 7.194, 0.823], [0.0, 11.511, 0.823], [0.0, 2.878, 0.823], [0.0, 8.633, 1.417], [2.492, 12.95, 1.417], [2.492, 4.316, 1.417], [0.757, 10.2, 2.24], [3.249, 8.505, 2.24], [0.979, 7.194, 2.24], [0.757, 1.567, 2.24], [0.757, 12.821, 2.24], [-1.513, 11.511, 2.24], [3.249, 5.884, 2.24], [0.757, 4.188, 2.24], [3.471, 2.878, 2.24], [2.492, 10.072, 3.064], [2.492, 1.439, 3.064], [0.0, 5.755, 3.064], [2.492, 7.194, 3.657], [0.0, 11.511, 3.657], [0.0, 2.878, 3.657], [-0.759, 7.068, 4.498], [1.736, 8.761, 4.483], [-0.979, 10.072, 4.487], [1.734, 11.384, 4.486], [1.738, 0.126, 4.489], [4.007, 1.433, 4.486], [1.732, 2.748, 4.488], [-0.768, 4.448, 4.489], [1.514, 5.762, 4.483], [0.003, 8.641, 5.322], [2.496, 12.946, 5.315], [2.48, 4.316, 5.318], [2.491, 10.062, 5.901], [2.496, 1.43, 5.889], [-0.011, 5.777, 5.902], [0.968, 4.358, 6.706], [0.763, 9.928, 6.724], [-1.74, 11.623, 6.731], [0.76, 1.304, 6.732], [-1.518, 8.628, 6.737], [0.754, 7.334, 6.743], [3.256, 2.996, 6.73], [0.976, 12.937, 6.756], [3.236, 5.634, 6.764], [0.005, 2.914, 7.502], [2.478, 7.218, 7.56], [0.001, 11.454, 7.567], [2.484, 12.868, 8.146], [-0.014, 8.605, 8.189], [2.5, 4.429, 8.19], [1.508, 2.944, 8.818], [-0.736, 12.778, 8.921], [-0.754, 10.174, 8.966], [-0.976, 7.152, 8.983], [1.726, 8.543, 9.012], [4.294, 1.522, 9.017], [1.504, 11.483, 9.038], [1.638, 5.912, 9.049], [4.18, 4.137, 9.078], [2.509, 1.454, 9.398], [2.532, 10.051, 9.957], [-0.118, 5.722, 10.037], [2.466, 7.268, 10.319], [0.211, 2.802, 10.387], [-0.025, 11.503, 10.412], [1.607, 1.669, 10.944], [-1.707, 11.311, 11.164], [-1.658, 8.694, 11.211], [3.361, 5.922, 11.291], [0.536, 4.492, 11.371], [0.94, 10.076, 11.4], [0.893, 7.121, 11.49], [0.722, 12.665, 11.7], [4.244, 2.117, 11.846], [-0.108, 8.65, 12.458], [2.441, 3.645, 12.686], [2.483, 1.412, 12.739], [1.955, 5.603, 12.708], [2.03, 11.534, 12.734], [-0.51, 3.671, 13.128], [-1.552, 12.955, 13.307], [3.37, 7.499, 14.775], [0.875, 10.054, 14.851], [-1.606, 10.079, 14.841], [0.889, 7.491, 14.902], [-1.603, 12.731, 15.003], [0.911, 2.416, 15.141], [0.924, 12.742, 15.066], [0.834, 4.939, 15.127], [3.33, 5.014, 15.154], [3.384, 2.328, 15.195], [4.654, 1.049, 17.177], [-0.348, 11.397, 17.044], [-0.365, 6.29, 17.146], [2.129, 3.674, 17.251], [2.152, 8.82, 17.024], [2.147, 1.046, 17.954], [2.14, 11.404, 17.867], [2.14, 6.269, 17.956], [-0.357, 3.671, 17.978], [-0.343, 8.845, 17.886], [0.904, 12.694, 19.472], [-1.607, 10.126, 19.428], [3.398, 4.97, 19.533], [0.882, 2.351, 19.521], [0.887, 7.558, 19.481], [-1.589, 12.699, 20.258], [0.887, 10.136, 20.255], [0.918, 4.948, 20.324], [3.364, 2.357, 20.293], [3.376, 7.56, 20.297]]}}], "notes_on_the_results": {"notes": ["in cell 1 one or more of the contact's atoms have at least four O neighbours, as in their oxide, which the mixed layer's thickness can miss; the barrier is that of this reacted interface", "in cell 1 the two interfaces together hold much more O than the semiconductor's formula gives, as the search could add and remove atoms; a real contact with less O to draw on could have another barrier", "at electron barriers under 0.27 eV the Fermi level is inside r²SCAN's own conduction band, whose electrons may hold the barrier up", "a negative interface energy may mean that the two crystals gain by reacting, or may come from where a free chemical potential was put in its range. The barrier is that of the arrangements found, and another search could give a different one", "the search could add or remove atoms at the chemical potentials given, as if from a reservoir, and the interface energy includes what that gained; had the two crystals been their only source, with pure elements left over, the same cells would give 0.05 J/m², or less if those elements reacted in turn"]}, "run_times": ["structure search with the learned potential PET-MAD (212 atoms): 1,075 s on 16 vCPUs (AMD EPYC).", "r²SCAN relaxation in our DFT code (212 atoms): 605 s on 16 vCPUs (Intel Xeon).", "r²SCAN single point in our DFT code (212 atoms): 1,640 s on 16 vCPUs (AMD EPYC)."]}